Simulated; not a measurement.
{"formula": "Mg2SiO4", "space_group": "P-3m1", "property": "Seebeck coefficient against doping and temperature", "of": {"carriers": "holes"}, "method": {"name": "Boltzmann equation at a constant relaxation time, on HSE06's bands with spin–orbit coupling, as our own script fitted them to its levels and r²SCAN's", "program": "The DFT code and BoltzTraP2 26.3.1"}, "notes": ["BoltzTraP2 interpolated the bands from 72 k-points that symmetry leaves distinct, and misses further points near the edges by about 1 meV.", "Each mass is that of one parabolic band with as many holes and the same conductivity or Seebeck coefficient.", "The values without an axis are for grains of all orientations side by side.", "While one sign of carrier conducts, the coefficient depends on how the relaxation time changes with energy, and not on its length. The second set of values has scattering in proportion to the density of states, which in doped crystals missed measurements by more, nearly always falling short, and sometimes had the wrong sign.", "Doping only moves the Fermi level in the static crystal's bands, which is crude at 10²¹ per cm³. Phonon drag and polarons are left out, and whether the crystal can be so doped or so heated isn't calculated.", "The remaining notes are on the crystal's structure and ground state.", "A real form can lie above another if it is made at high pressure or temperature. DFT can also misrank two forms, as r²SCAN puts rutile above anatase, and hcp Co above bcc.", "The gap in r²SCAN is typically 20 to 30% too narrow, by our tests."], "caution": "Some of these results are doubtful; see the notes after them.", "values": {"net_doping_per_cm3": [1e+18, 1e+19, 1e+20, 1e+21], "seebeck_coefficient_microvolt_per_K": {"300 K": [664, 466, 272, 106], "600 K": [758, 560, 363, 176], "900 K": [809, 611, 413, 220]}, "seebeck_coefficient_with_scattering_by_density_of_states_microvolt_per_K": {"300 K": [600, 402, 210, 47], "600 K": [693, 494, 298, 113], "900 K": [750, 552, 354, 164]}, "seebeck_coefficient_by_axis_microvolt_per_K": {"a": {"300 K": [668, 470, 276, 114], "600 K": [766, 568, 370, 184], "900 K": [814, 616, 418, 224]}, "c": {"300 K": [648, 450, 255, 72], "600 K": [717, 518, 320, 126], "900 K": [777, 579, 381, 191]}}, "conductivity_over_relaxation_time_1e18_per_ohm_m_s": {"300 K": [0.0067, 0.067, 0.65, 5.4], "600 K": [0.0047, 0.047, 0.46, 4.1], "900 K": [0.0035, 0.035, 0.34, 3.1]}, "conductivity_over_relaxation_time_by_axis_1e18_per_ohm_m_s": {"a": {"300 K": [0.008, 0.08, 0.79, 6.8], "600 K": [0.006, 0.06, 0.59, 5.3], "900 K": [0.0045, 0.045, 0.45, 4.1]}, "c": {"300 K": [0.0039, 0.039, 0.38, 2.7], "600 K": [0.0022, 0.022, 0.21, 1.6], "900 K": [0.0013, 0.013, 0.13, 1.1]}}, "fermi_level_below_the_valence_band_top_eV": {"300 K": [-0.14, -0.08, -0.01, 0.08], "600 K": [-0.34, -0.22, -0.1, 0.04], "900 K": [-0.57, -0.39, -0.21, -0.02]}, "conductivity_mass_in_electron_masses": {"300 K": [4.2, 4.2, 4.3, 5.2], "600 K": [6.0, 6.0, 6.1, 6.9], "900 K": [8.1, 8.2, 8.2, 9.0]}, "seebeck_mass_in_electron_masses": {"300 K": [3.8, 3.8, 3.8, 3.9], "600 K": [3.9, 3.9, 3.9, 3.9], "900 K": [3.8, 3.8, 3.8, 3.8]}, "highest_power_factor_over_relaxation_time_1e10_W_per_m_K2_s": {"300 K": 6.7, "600 K": 13, "900 K": 15}, "doping_at_that_power_factor_per_cm3": {"300 K": 5e+20, "600 K": 1e+21, "900 K": 1e+21}, "seebeck_coefficient_at_that_power_factor_microvolt_per_K": {"300 K": 150, "600 K": 176, "900 K": 220}, "gap_of_these_bands_eV": 6.67}, "structure": {"cell": {"a": 5.939, "c": 4.777}, "sites": [["Mg", "1a", 0, 0, 0], ["Mg", "3f", 0.5, 0, 0.5], ["Si", "2d", "1/3", "2/3", 0.073], ["O", "2d", "1/3", "2/3", 0.735], ["O", "6i", 0.1884, 0.8116, 0.2232]], "relaxed_in": "r²SCAN", "starting_structure": "a calculated one from the Materials Project"}, "ground_state": {"method": "r²SCAN", "program": "dft", "energy_above_hull_meV_per_atom": 66, "magnetic_order": "none"}, "notes_on_the_results": {"notes": ["The bands are r²SCAN's, corrected by a fit to HSE06's own levels at 41 k-points. Near the edges the fit misses a point that is left out of it by about 1 meV, on average.", "The bands have a gap of 6.67 eV, against a gap of 5.62 eV in r²SCAN with spin–orbit coupling.", "Within 0.3 eV of their top, the valence bands have maxima at Γ (one valley).", "The highest power factor is sought among the dopings of 10¹⁷ to 10²¹ per cm³ that give the coefficient the carriers' own sign, and leave the Fermi level within 0.5 eV of the gap. At 600 and 900 K it is still rising at one of those limits.", "The remaining notes are on the crystal's structure and ground state.", "The crystal lies 66 meV per atom above another structure of this formula, a measured one (COD 9014297) in space group Pnma."], "on_the_method": {"known_error": "In our only tests with gaps over 1 eV in r²SCAN, on three oxides and TiCoSb, whose gaps reach 2.2 eV, it fell short of all 14 measured coefficients, typically by a third."}}, "run_times": {"this_property": ["r²SCAN+SOC single point with band energies, 4 runs (14 atoms, 80 k-points): from 7 s (bands at 6 k-points) to 13 s (bands at 51 k-points) on 16 vCPUs (AMD EPYC), summing to 40 s.", "Gaussian-process model of a hybrid's correction to the bands, 3 runs: 2 s each on 4 vCPUs (AMD EPYC), summing to 6 s.", "HSE06+SOC single point with band energies, 2 runs (14 atoms, 36 k-points, light settings): 62 s (bands at 13 k-points) and 76 s (bands at 18 k-points) on 16 vCPUs (AMD EPYC).", "BoltzTraP2, band interpolation and Boltzmann transport (14 atoms, 9 bands, 72 irreducible k-points): 6 s on 4 vCPUs (AMD EPYC).", "BoltzTraP2, band interpolation and search for valleys (14 atoms, 9 bands, 72 irreducible k-points): 3 s on 4 vCPUs (AMD EPYC).", "Together these used 48 vCPU-minutes."]}}